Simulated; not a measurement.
{"formula": "TiO2", "space_group": "Pnma", "property": "spin–orbit splittings at the band edges", "method": {"name": "r²SCAN with spin–orbit coupling", "program": "dft", "known_error": "In our tests on 11 semiconductors with no atom heavier than tellurium, r²SCAN's split-off energies were typically 5% under the measured ones (in Carrier and Wei, arXiv:cond-mat/0403409), while its gaps are usually too narrow, and its spin splittings have had only one test against measurement (Sakano et al., arXiv:1205.3005)."}, "notes": ["The bands, and so the gap, were made self-consistent with spin–orbit coupling, with no atom moved.", "The crystal has an inversion, which with time reversal keeps every level twofold, so no band's spins are split.", "The remaining notes are on the crystal's structure and ground state.", "A crystal with this formula and space group has been made, but this one began from another, predicted structure, and needn't have the same arrangement of atoms.", "The gap in r²SCAN is typically 20 to 30% too narrow, by our tests."], "structure": {"cell": {"a": 18.728, "b": 2.96, "c": 4.691}, "sites": [["Ti", "4c", 0.0697, 0.25, 0.0536], ["Ti", "4c", 0.3114, 0.25, 0.0521], ["O", "4c", 0.1404, 0.25, 0.3444], ["O", "4c", 0.2378, 0.25, 0.7235], ["O", "4c", 0.3841, 0.25, 0.3354], ["O", "4c", 0.4823, 0.25, 0.7085]], "relaxed_in": "r²SCAN", "starting_structure": "a calculated one from the Materials Project"}, "values": {"r²SCAN_gap_without_the_coupling_eV": 2.62, "r²SCAN_gap_with_the_coupling_eV": 2.62, "valence_top_at": "Γ", "conduction_bottom_at": "Γ", "valence_spin_splitting_meV": 0, "valence_spin_splitting_coefficient_α_eV_Å": 0, "conduction_spin_splitting_meV": 0, "conduction_spin_splitting_coefficient_α_eV_Å": 0}, "measured": ["Measured on TiO2 (anatase, I41/amd): band gap 3.2 eV (bulk).", "Measured on TiO2 (phase not stated): band gap 3.12 eV (300 K)."], "ground_state": {"method": "r²SCAN", "program": "dft", "energy_above_hull_meV_per_atom": 39, "magnetic_order": "none"}, "notes_on_the_results": {"notes": ["Without the coupling, neither edge is a threefold level that lies clear of the other bands, so no split-off energy is given.", "The remaining notes are on the crystal's structure and ground state.", "The crystal lies 39 meV per atom above another structure of this formula, a measured one (COD 7206075) in space group I4_1/amd."]}, "run_times": {"this_property": ["r²SCAN+SOC single point with band energies (24 atoms, 32 k-points, with a search for the band edges over many further k-points): 17 s on 16 vCPUs (AMD EPYC)."]}}